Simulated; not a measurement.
{"formula": "Ag8SnSe6", "space_group": "Pmn2_1", "property": "the gap and the moments in a hybrid functional", "method": {"name": "a hybrid functional, starting from the crystal as relaxed in r²SCAN", "program": "dft", "settings": {"hybrid": "B3LYP"}, "run_in": "B3LYP", "as_run": ["The DFT code calculated the crystal as relaxed in r²SCAN, with no atom moved, in B3LYP, which has 20% exact exchange at every range, with parameters fitted to molecules."], "in_general": "Bands and any moments are made self-consistent in the hybrid from the ground state's magnetic order, with atoms held and without spin–orbit coupling. The less a crystal screens, the more exact exchange it needs. In our tests against 125 nonmagnetic solids' measured gaps, HSE06 was mostly nearer where PBE0 gave under 5 eV, which averaged 0.5 too wide. PBE0 was nearer above. Beyond 6.5 eV both fell short. The DFT code gives the levels and the moments, and our own scripts find the band edges among them."}, "notes": ["The DFT code calculated the crystal as relaxed in r²SCAN, with no atom moved, in B3LYP, which has 20% exact exchange at every range, with parameters fitted to molecules."], "structure": {"cell": {"a": 8.057, "b": 7.843, "c": 11.028}, "sites": [["Ag", "2a", 0, 0.1224, 0], ["Ag", "2a", 0, 0.2096, 0.4288], ["Ag", "4b", 0.2181, 0.6663, 0.0978], ["Ag", "4b", 0.212, 0.612, 0.8244], ["Ag", "4b", 0.1921, 0.0338, 0.2226], ["Sn", "2a", 0, 0.7486, 0.475], ["Se", "2a", 0, 0.3128, 0.2031], ["Se", "2a", 0, 0.5007, 0.6225], ["Se", "2a", 0, 0.7915, 0.9561], ["Se", "2a", 0, 1.0051, 0.613], ["Se", "4b", 0.2405, 0.2538, 0.8479]], "relaxed_in": "r²SCAN", "starting_structure": "a measured one from the Crystallography Open Database"}, "values": {"band_gap_by_B3LYP_in_eV": 1.1}, "notes_on_the_results": {"notes": ["Band gap (B3LYP): 1.10 eV, direct, at Γ. r²SCAN's own gap is 0.37 eV, and direct."]}, "run_times": {"this_calculation": ["B3LYP single point (30 atoms, 24 k-points): 1.7 min on 32 vCPUs (AMD EPYC).", "B3LYP single point with band energies (30 atoms, 24 k-points, bands at 5 k-points): 1.9 min on 32 vCPUs (AMD EPYC).", "Together these used 1.9 vCPU-hours."]}}